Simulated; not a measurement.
{"reaction": "IrCp(C2H4)2 + H2 → IrH(C2H4)2 + CpH", "what": "Exchange of Cp in (cyclopentadienyl)bis(ethylene)iridium with H2, in the gas", "ligands": {"Cp": "cyclopentadienyl", "C2H4": "ethylene"}, "about": "Each species is calculated as one uncharged molecule in vacuum, in its lowest form found, whatever its form in a real solid, liquid or vapour. Molecules are chosen to fill series, and some have never been made.", "series": ["Exchange of Cp in MCp(C2H4)2 with H2, in the gas", "Exchange of X in Ir(C2H4)2X with H2, in the gas"], "method": {"program": "The DFT code, in Gaussian basis sets, with all electrons and scalar relativity (X2C).", "structures": "Shapes, conformers and spins were searched with the learned potential OrbMol-v2. The lowest few of each spin were then relaxed in PBE0-D3(BJ), which also gave the harmonic vibrations. That used x2c-TZVPPall on C and H, and the energies' basis on other atoms.", "energies": "Single points on those structures, each with a search for lower electronic states, in x2c-TZVPPall (quadruple zeta from K on) with added diffuse functions, and with no counterpoise correction. Open shells are unrestricted, and so is a singlet where that lowers it. Each species has the spin that is lowest in ωB97M-V, which is the main method. ωB97M(2) is a double hybrid. Its second-order term can fail badly for a partly filled d shell, above all in the first row.", "CCSD(T)": "On restricted Hartree–Fock orbitals, in x2c-TZVPPall, plus MP2's change on going to x2c-QZVPPall with added diffuse functions. Hf to Hg instead have cc-pwCVTZ-PP and cc-pwCVQZ-PP, with core potentials. The valence is correlated, with any shells just under it, and the rest is frozen. It isn't extrapolated to a complete basis.", "thermal_terms": "An ideal gas at 1 bar, of rigid rotors with PBE0-D3(BJ)'s unscaled harmonic vibrations. The entropy of modes under about 100 cm⁻¹ is damped by Grimme's formula. Only one conformer counts, so entropies and free energies of floppy molecules are rough. All the methods share these terms, and the spin–orbit shift.", "charges_and_bond_orders": "Intrinsic charges and spin populations come from the DFT code's own form of intrinsic atomic orbitals, and bond orders are Wiberg–Mayer indices in similar orbitals.", "spin_orbit_coupling": "Its shift is that of self-consistent two-component PBE0, in a triple-zeta basis with spin–orbit core potentials on heavy atoms. A light degenerate radical has its first-order lowering instead, and a free F, Cl or Br atom has its hydride's shift plus that lowering (an atom's from the DFT code's built-in PBE atom)."}, "check_against_measurements": "This reaction counts as unchecked, as the check had too few cases like it. On 30 measured exchange enthalpies (nearly all the mean, per ligand, of replacing all of a centre's halides, methyls or hydrides with HF or water), ωB97M-V is off by a mean of 5 kJ/mol (11%), and passes the marks that were set beforehand.", "check_of_the_search": "Of 139 random reactions that were searched again, with 2.5 times the effort and other random starts, 0 of 263 species and 2 of 32 saddles came out over 4 kJ/mol lower. The largest fall in a barrier was 41 kJ/mol (13%). The reaction enthalpies moved by a mean of 0.1 kJ/mol (0.04%). That leaves out 1 whose repeat hadn't ended.", "products_less_reactants": {"enthalpy_at_298_K_kJ_per_mol": {"ωB97M-V": 194.0, "PBE0-D3(BJ)": 185.4, "r²SCAN-D4": 176.6, "ωB97M(2)": 221.4, "CCSD(T)": 195.8}, "agreement": "The 5 values agree on its sign. They span 45 kJ/mol, or 23% of ωB97M-V's.", "its_parts_kJ_per_mol": {"ωB97M-V electronic energy": 186.2, "spin–orbit shift": 0.2, "PBE0-D3(BJ) zero-point energy": 10.8, "heating to 298 K": -3.3}, "PBE0-D3(BJ)_entropy_at_298_K_J_per_mol_K": 75, "ωB97M-V_Gibbs_energy_at_1_bar_kJ_per_mol": {"298 K": 172, "500 K": 156, "700 K": 142}, "D3(BJ)_dispersion's_part_of_PBE0's_value_kJ_per_mol": 20.9}, "barrier": {"path": "One step, in the reactant's spin, in which one molecule of the co-reactant binds to the centre, and passes a hydrogen to the leaving ligand's donor atom. No other mechanism was searched, and one may be faster. Oxidative addition followed by reductive elimination, a common path on a centre with d electrons to spare, wasn't searched.", "no_result": "The learned potential OrbMol-v2 found a saddle point, but neither PBE0-D3(BJ) nor ωB97M-V gave one from it that joins these reactants and products. That doesn't show that there is none."}, "species": [{"species": "IrCp(C2H4)2", "name": "(cyclopentadienyl)bis(ethylene)iridium", "formula": "C9H13Ir", "spin": "singlet", "spins_tried": ["singlet", "triplet"], "starts_relaxed": {"by the learned potential": 38, "by DFT, until clearly higher": 3}, "in_PBE0-D3(BJ)": {"bonds_to_the_centre": [{"ligand": "Cp", "count": 1, "binds": "by 5 of its 5 possible donor atoms", "distances_Å": {"Ir–C": [2.18, 2.222, 2.247, 2.249, 2.259]}, "sum_of_those_bonds'_orders": 1.27, "ligand's_intrinsic_charge_e": -0.34}, {"ligand": "C2H4", "count": 1, "binds": "by 2 of its 2 possible donor atoms", "distances_Å": {"Ir–C": [2.094, 2.098]}, "sum_of_those_bonds'_orders": 1.2, "ligand's_intrinsic_charge_e": -0.26}, {"ligand": "C2H4", "count": 1, "binds": "by 2 of its 2 possible donor atoms", "distances_Å": {"Ir–C": [2.101, 2.108]}, "sum_of_those_bonds'_orders": 1.17, "ligand's_intrinsic_charge_e": -0.27}], "angles_degrees": {"C2H4–Ir–C2H4": [93], "C2H4–Ir–Cp": [133]}, "centre's_charge_e": {"intrinsic": 0.87, "Bader": 0.6}, "dipole_moment_D": 1.59, "highest_filled_level_eV": -5.93, "orbital_gap_eV": 5.77, "zero_point_energy_kJ_per_mol": 509.7, "entropy_at_298_K_J_per_mol_K": 421, "strongest_harmonic_infrared_bands_[cm⁻¹,km/mol]": [[822, 43], [1214, 33], [3116, 65], [3126, 48], [3209, 60]], "atoms_Å": "Ir 0.000 0.000 0.000; C 2.001 0.464 0.847; C 1.116 1.491 1.262; C 0.096 0.903 2.069; C 0.341 -0.487 2.167; C 1.501 -0.771 1.381; H 2.890 0.589 0.251; H 1.198 2.538 1.015; H -0.727 1.432 2.522; H -0.245 -1.201 2.722; H 1.960 -1.741 1.264; C -0.740 -1.750 -0.880; C 0.437 -1.325 -1.567; H -1.702 -1.642 -1.371; H -0.692 -2.609 -0.217; H 0.356 -0.909 -2.565; H 1.369 -1.855 -1.398; C -0.807 1.264 -1.472; C -1.827 0.897 -0.546; H -0.826 0.835 -2.468; H -0.392 2.266 -1.444; H -2.157 1.622 0.192; H -2.607 0.208 -0.849"}}, {"species": "H2", "name": "hydrogen", "formula": "H2", "smiles": "[H][H]", "spin": "singlet"}, {"species": "IrH(C2H4)2", "name": "bis(ethylene)hydridoiridium", "formula": "C4H9Ir", "spin": "singlet", "spins_tried": ["singlet", "triplet"], "starts_relaxed": {"by the learned potential": 38, "by DFT, until clearly higher": 3}, "in_PBE0-D3(BJ)": {"bonds_to_the_centre": [{"ligand": "H", "count": 1, "distances_Å": {"Ir–H": 1.525}, "bond_order": 0.92, "relaxed_force_constant_N_per_m": 357, "ligand's_intrinsic_charge_e": 0.02}, {"ligand": "C2H4", "count": 2, "binds": "by 2 of its 2 possible donor atoms", "distances_Å": {"Ir–C": [2.09, 2.13]}, "sum_of_those_bonds'_orders": 1.16, "ligand's_intrinsic_charge_e": -0.19}], "angles_degrees": {"C2H4–Ir–C2H4": [175], "C2H4–Ir–H": [93]}, "centre's_charge_e": {"intrinsic": 0.35, "Bader": 0.31}, "dipole_moment_D": 0.83, "highest_filled_level_eV": -5.64, "orbital_gap_eV": 4.05, "zero_point_energy_kJ_per_mol": 303.2, "entropy_at_298_K_J_per_mol_K": 354, "strongest_harmonic_infrared_bands_[cm⁻¹,km/mol]": [[432, 24], [983, 20], [1254, 62], [1532, 15], [3092, 16]], "atoms_Å": "Ir 0.000 0.000 0.000; H -0.621 1.202 -0.704; C 0.423 -1.398 -1.496; C 0.909 -0.153 -1.920; H 1.107 -2.124 -1.054; H -0.478 -1.828 -1.918; H 0.383 0.406 -2.683; H 1.962 0.092 -1.824; C 0.052 0.479 2.034; C -1.231 0.777 1.554; H 0.228 -0.456 2.566; H 0.772 1.262 2.249; H -2.056 0.091 1.718; H -1.525 1.806 1.387"}}, {"species": "CpH", "name": "cyclopentadiene", "formula": "C5H6", "smiles": "C1=CCC=C1", "spin": "singlet"}], "run_times": ["search over shapes, conformers and spins, with the learned potential OrbMol-v2, 4 runs (2 to 23 atoms): 10 to 195 s each on 4 vCPUs (AMD EPYC, Intel Xeon).", "PBE0-D3(BJ) relaxations and vibrations, in the DFT code (23 atoms): 274 s on 16 vCPUs (AMD EPYC).", "single points in four functionals, with PBE0's charges and bond orders, in the DFT code (23 atoms): 140 s on 16 vCPUs (AMD EPYC).", "PBE0-D3(BJ) relaxations and vibrations, in the DFT code, 2 runs (2 to 11 atoms): 3 to 23 s each on 4 vCPUs (AMD EPYC).", "single points in four functionals, with PBE0's charges and bond orders, in the DFT code, 2 runs (2 to 11 atoms): 10 to 40 s each on 4 vCPUs (AMD EPYC).", "PBE0-D3(BJ) relaxations and vibrations, in the DFT code (14 atoms): 262 s on 8 vCPUs (AMD EPYC).", "single points in four functionals, with PBE0's charges and bond orders, in the DFT code (14 atoms): 244 s on 8 vCPUs (AMD EPYC).", "PBE0 single points without and with spin–orbit coupling, in the DFT code (23 atoms): 19 s on 8 vCPUs (AMD EPYC).", "CCSD(T) in a triple-zeta basis, and MP2 in a quadruple-zeta one, in the DFT code (23 atoms): 29 s on one H200.", "PBE0 single points without and with spin–orbit coupling, in the DFT code, 3 runs (2 to 14 atoms): 3 to 14 s each on 4 vCPUs (AMD EPYC).", "CCSD(T) in a triple-zeta basis, and MP2 in a quadruple-zeta one, in the DFT code (2 atoms): 3 s on 4 vCPUs (AMD EPYC).", "CCSD(T) in a triple-zeta basis, and MP2 in a quadruple-zeta one, in the DFT code (14 atoms): 85 s on 16 vCPUs (AMD EPYC).", "CCSD(T) in a triple-zeta basis, and MP2 in a quadruple-zeta one, in the DFT code (11 atoms): 24 s on 8 vCPUs (AMD EPYC).", "search for the saddle point, with the learned potential OrbMol-v2 (25 atoms): 582 s on 4 vCPUs (AMD EPYC).", "PBE0-D3(BJ) saddle search and vibrations, in the DFT code (25 atoms): 594 s on 16 vCPUs (AMD EPYC).", "ωB97M-V saddle search, relaxations and vibrations, in the DFT code (25 atoms): 1,358 s on 16 vCPUs (AMD EPYC)."]}